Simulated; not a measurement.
{"material": "amorphous SiO₂/largely crystalline HfO₂ with an oxide layer of 75% Y and 25% Mo", "family": "dipole layers between amorphous silica and largely crystalline hafnia", "design": {"dopant": "Y", "codopant": "Mo", "share": 25}, "added_cations_1e14_per_cm2": {"Mo": 1.81, "Y": 5.44}, "method": "Learned potentials made this structure. NEP89 quenched the two films, and PET-MAD relaxed them, and then, with every mass set to 25 u, melted the middle of the stack at 5000 K, held it at 3200 K for 4.5 ps, cooled it to 1400 K in 9 ps and then to 100 K, and relaxed it. r²SCAN at 500 eV (PAW, Γ point, dipole correction) then relaxed it for up to 12 steps, towards 0.12 eV/Å. Atoms tagged 0 stayed where the potentials put them, and those tagged 2 moved as one body. The undoped stacks' and crystalline oxides' values were calculated beforehand in the DFT code, with the same PAW files. A threshold shift is the vacuum step of a blank, which is the same stack with a layer of HfO₂, less this stack's.", "check_against_measurements": "This method missed its check: for six elements, differences between mean shifts were 0.32 V off, where 0.25 was allowed and predicting no change gives 0.44. That supports a large change's direction, and not its size. The other quantities are unchecked. No measured shift was compared for Mo. Measured with Y alone, in other stacks: −0.14 V for 0.1 nm of its oxide, and −0.22 V for 0.7 nm (Zheng et al., IEEE Transactions on Electron Devices, 2022).", "limits": "There is no silicon channel, gate metal or fixed charge, and the layer was put at the interface by hand. The potentials have no explicit long-range electrostatics. PET-MAD's energies favour large dipoles more than r²SCAN's do, so it probably exaggerates differences between layers. The slab's free faces can set its gap. The melt's height is fixed by an assumed volume for each oxide, which the added thickness mostly repeats.", "note": "This is one small glass. Its step scatters from glass to glass by 0.6 to 1.2 V, depending on the layer, so only the mean of many is a prediction. A state's shares are as the DFT code divides it among the atoms, and another division would give other shares.", "zero_of_the_shifts": "The blank only adds HfO₂ to HfO₂, which should shift nothing, yet its vacuum step lies 0.26 ± 0.05 V from that of the stack with no layer, for an unknown cause. So the zero of these shifts is unsure by about that much, and those from the blank were mostly more negative than the measured ones.", "threshold_shift_of_all_cells_V": {"mean": -0.419, "standard_error": 0.08, "cells": 128, "mean_from_the_stack_with_no_layer": -0.154}, "r2SCAN": {"vacuum_step_hafnia_less_silica_eV": -1.114, "slab_gap_eV": 2.721, "highest_filled_state_shares": {"O": 0.95, "Si": 0.0, "Hf": 0.04, "Y": 0.01, "Mo": 0.0}, "lowest_empty_state_shares": {"O": 0.4, "Si": 0.0, "Hf": 0.02, "Y": 0.03, "Mo": 0.55}, "threshold_shift_V": -0.176, "largest_force_left_eV_per_angstrom": 0.314, "dopants": {"Mo": {"effective_coordination_number": 3.95, "oxygen_bond_angstrom": 1.762, "share_of_its_oxygens_on_Si": 0.0, "share_of_its_oxygens_on_Hf": 0.5}, "Y": {"effective_coordination_number": 5.86, "oxygen_bond_angstrom": 2.29, "share_of_its_oxygens_on_Si": 0.53, "share_of_its_oxygens_on_Hf": 0.53}}, "Si_O_Si_bridges": 41, "oxygens_on_one_Si": 14, "O_O_bonds": 0}, "structure_from_the_learned_potentials": {"cell_angstrom": [10.5, 10.5, 30.0], "elements": "O O O Si O Si Si Si Si O O O Si O O Si O O Si O Si O O Si O Si O Si O Si O O O O O Si O O Si O Si O O O O O O Si O O O O O O O Si O Si Si Si Si O Si O O O O O Si O O O O Hf O Hf Hf O O O O O O O O O Hf Hf O O O Hf O Hf O O O O Hf O Hf O O O Hf O Hf Hf O O O O Hf Hf Hf O Hf Hf O Hf O O O Hf Hf Hf O O O Hf O Hf O O O O O O O O Hf O O O O Y O O Y O O O O O O O Y Mo Mo O O O Y O O Y Y", "tags": "10100111100101111100001100001000111111010101001000010001111010110101010022122122122221112121112222212211211121221221111211112212122111212111122211111111111111111111111", "positions_angstrom": [[3.415, 3.026, 11.351], [8.64, 5.703, 7.748], [2.262, 9.764, 9.341], [5.654, 4.928, 6.939], [6.681, 10.021, 9.048], [5.356, 0.31, 8.688], [2.637, 3.944, 15.011], [3.284, 4.533, 11.945], [1.558, 4.811, 9.512], [6.353, 4.644, 8.385], [8.553, 8.902, 7.63], [1.131, 2.319, 12.337], [1.719, 0.686, 8.73], [7.906, 0.764, 11.927], [10.268, 8.949, 15.378], [9.349, 0.397, 11.281], [4.704, 0.849, 10.064], [9.647, 1.862, 10.586], [2.967, 1.622, 6.16], [2.766, 3.223, 5.849], [8.082, 9.222, 9.128], [2.188, 3.916, 8.218], [7.336, 8.075, 10.119], [2.387, 1.804, 11.432], [8.873, 7.211, 5.601], [7.969, 4.474, 8.595], [9.904, 9.843, 5.589], [2.728, 4.519, 6.803], [8.918, 3.645, 16.024], [0.227, 0.651, 6.13], [0.451, 7.987, 6.971], [4.494, 1.259, 5.667], [4.517, 8.207, 10.056], [9.252, 9.884, 9.994], [8.118, 4.32, 10.156], [3.484, 8.774, 8.902], [1.67, 1.611, 10.012], [5.627, 9.669, 11.866], [8.563, 2.838, 6.207], [3.198, 0.556, 12.089], [8.208, 5.837, 6.178], [9.332, 3.429, 12.63], [2.876, 1.287, 7.754], [5.599, 1.671, 12.508], [8.455, 3.114, 7.821], [5.592, 3.574, 6.073], [4.21, 3.647, 15.48], [9.53, 8.482, 6.417], [0.432, 0.506, 7.746], [6.58, 5.996, 6.13], [1.726, 0.815, 5.468], [4.802, 5.024, 12.113], [4.114, 5.325, 7.064], [0.811, 6.047, 8.757], [7.326, 1.817, 5.792], [5.913, 8.298, 10.932], [5.615, 6.205, 14.554], [4.804, 0.579, 11.654], [5.841, 5.902, 12.974], [1.43, 6.865, 7.505], [10.35, 3.027, 11.485], [1.761, 5.754, 6.354], [8.296, 2.168, 15.822], [0.465, 4.052, 10.41], [8.563, 4.352, 5.522], [6.03, 7.225, 12.113], [5.712, 1.647, 7.906], [4.444, 9.688, 7.947], [5.797, 2.002, 6.335], [7.934, 8.495, 16.993], [2.737, 7.598, 8.135], [9.898, 2.016, 5.826], [8.156, 3.03, 22.718], [9.63, 10.029, 24.103], [7.595, 1.432, 17.076], [9.632, 3.029, 24.103], [1.793, 8.279, 23.0], [6.745, 8.282, 20.888], [0.426, 4.777, 24.471], [2.906, 6.529, 22.715], [1.451, 6.467, 18.901], [5.627, 6.531, 22.521], [8.485, 1.281, 24.532], [3.234, 4.779, 24.529], [8.155, 6.532, 22.719], [1.437, 3.054, 18.903], [2.647, 1.431, 19.086], [2.641, 8.097, 19.031], [0.425, 8.28, 24.474], [5.129, 10.153, 15.121], [5.626, 10.03, 22.522], [5.515, 10.031, 20.476], [6.655, 4.786, 20.779], [0.001, 6.524, 20.383], [0.38, 3.029, 22.515], [5.674, 1.279, 24.478], [2.908, 3.03, 22.715], [8.486, 8.282, 24.532], [4.38, 3.028, 24.105], [9.465, 4.796, 20.582], [7.043, 1.281, 23.007], [3.233, 1.28, 24.528], [9.508, 1.231, 20.714], [1.821, 10.016, 18.808], [7.045, 4.78, 23.005], [6.676, 10.041, 18.917], [5.39, 6.514, 20.333], [0.154, 10.03, 20.371], [0.377, 10.028, 22.516], [3.951, 6.324, 18.628], [0.378, 6.53, 22.516], [8.486, 4.782, 24.531], [8.051, 8.31, 19.128], [7.041, 8.281, 23.008], [1.795, 4.778, 23.0], [1.548, 1.26, 20.802], [2.662, 4.757, 19.235], [8.056, 1.235, 19.16], [6.548, 2.882, 18.881], [4.377, 10.029, 24.106], [4.242, 1.155, 20.267], [4.143, 4.784, 20.634], [9.229, 6.671, 18.773], [7.507, 4.785, 15.118], [1.794, 1.28, 22.999], [9.63, 6.53, 24.103], [1.549, 8.273, 20.777], [5.675, 4.779, 24.476], [9.173, 2.9, 18.853], [4.378, 6.528, 24.106], [5.629, 3.029, 22.521], [5.335, 3.078, 20.414], [6.931, 2.577, 14.917], [2.313, 10.171, 15.086], [3.232, 8.279, 24.527], [4.253, 8.419, 20.156], [0.425, 1.28, 24.471], [6.759, 1.289, 20.886], [6.642, 6.727, 18.856], [1.716, 2.632, 15.07], [10.486, 3.043, 20.4], [2.905, 10.03, 22.716], [8.154, 10.03, 22.719], [5.673, 8.279, 24.48], [3.954, 3.16, 18.659], [4.43, 5.906, 16.382], [8.72, 6.376, 15.246], [2.617, 5.332, 10.667], [7.97, 4.806, 18.853], [9.288, 10.06, 18.845], [1.486, 4.77, 20.87], [7.118, 4.888, 13.092], [3.59, 8.405, 16.959], [9.49, 8.324, 20.673], [9.038, 1.089, 14.894], [7.708, 8.876, 14.185], [0.595, 0.95, 14.19], [3.696, 9.988, 16.094], [8.725, 8.191, 15.451], [2.618, 4.565, 13.422], [2.424, 5.216, 16.039], [3.812, 0.849, 17.284], [5.484, 2.611, 16.911], [6.39, 4.736, 16.784], [10.393, 10.453, 12.392], [6.97, 0.399, 13.793], [7.394, 3.11, 11.72]]}, "structure_after_r2SCAN": {"cell_angstrom": [10.5, 10.5, 30.0], "elements": "O O O Si O Si Si Si Si O O O Si O O Si O O Si O Si O O Si O Si O Si O Si O O O O O Si O O Si O Si O O O O O O Si O O O O O O O Si O Si Si Si Si O Si O O O O O Si O O O O Hf O Hf Hf O O O O O O O O O Hf Hf O O O Hf O Hf O O O O Hf O Hf O O O Hf O Hf Hf O O O O Hf Hf Hf O Hf Hf O Hf O O O Hf Hf Hf O O O Hf O Hf O O O O O O O O Hf O O O O Y O O Y O O O O O O O Y Mo Mo O O O Y O O Y Y", "tags": "10100111100101111100001100001000111111010101001000010001111010110101010022122122122221112121112222212211211121221221111211112212122111212111122211111111111111111111111", "positions_angstrom": [[3.419, 3.071, 11.491], [8.64, 5.703, 7.748], [2.29, 9.774, 9.343], [5.654, 4.928, 6.939], [6.681, 10.021, 9.048], [5.353, 0.298, 8.672], [2.754, 3.649, 14.952], [3.095, 4.571, 12.073], [1.506, 4.789, 9.509], [6.353, 4.644, 8.385], [8.553, 8.902, 7.63], [1.085, 2.318, 12.332], [1.719, 0.686, 8.73], [7.966, 0.494, 11.769], [10.55, 8.498, 15.184], [9.46, 0.309, 11.177], [4.698, 0.801, 10.064], [9.584, 1.89, 10.687], [2.967, 1.622, 6.16], [2.766, 3.223, 5.849], [8.082, 9.222, 9.128], [2.188, 3.916, 8.218], [7.387, 8.055, 10.062], [2.378, 1.848, 11.431], [8.873, 7.211, 5.601], [7.969, 4.474, 8.595], [9.904, 9.843, 5.589], [2.728, 4.519, 6.803], [9.243, 3.177, 15.642], [0.227, 0.651, 6.13], [0.451, 7.987, 6.971], [4.494, 1.259, 5.667], [4.548, 8.12, 9.962], [9.341, 9.89, 9.848], [8.089, 4.215, 10.149], [3.496, 8.769, 8.876], [1.68, 1.646, 10.0], [5.565, 9.5, 11.816], [8.563, 2.838, 6.207], [3.153, 0.549, 12.06], [8.208, 5.837, 6.178], [9.25, 3.521, 12.671], [2.876, 1.287, 7.754], [5.648, 1.434, 12.506], [8.455, 3.114, 7.821], [5.592, 3.574, 6.073], [4.412, 3.596, 15.024], [9.53, 8.482, 6.417], [0.432, 0.506, 7.746], [6.58, 5.996, 6.13], [1.726, 0.815, 5.468], [4.417, 5.365, 12.387], [4.114, 5.325, 7.064], [0.811, 6.047, 8.757], [7.326, 1.817, 5.792], [5.936, 8.177, 10.844], [5.92, 6.32, 14.455], [4.765, 0.441, 11.642], [5.83, 5.852, 12.928], [1.43, 6.865, 7.505], [10.305, 3.078, 11.547], [1.761, 5.754, 6.354], [8.538, 1.753, 15.405], [0.383, 4.031, 10.387], [8.563, 4.352, 5.522], [6.178, 7.031, 11.914], [5.712, 1.647, 7.906], [4.45, 9.684, 7.916], [5.797, 2.002, 6.335], [7.948, 8.012, 16.352], [2.737, 7.598, 8.135], [9.898, 2.016, 5.826], [8.022, 2.57, 22.08], [9.496, 9.57, 23.465], [7.56, 0.996, 16.467], [9.497, 2.57, 23.465], [1.658, 7.819, 22.362], [6.635, 7.789, 20.218], [0.291, 4.318, 23.833], [2.771, 6.069, 22.077], [1.273, 6.088, 18.256], [5.492, 6.071, 21.884], [8.35, 0.821, 23.894], [3.099, 4.32, 23.892], [8.02, 6.073, 22.081], [1.322, 2.557, 18.242], [2.565, 0.986, 18.45], [2.512, 7.661, 18.462], [0.291, 7.82, 23.836], [5.39, 9.626, 14.777], [5.491, 9.57, 21.884], [5.39, 9.582, 19.845], [6.532, 4.358, 20.152], [-0.12, 6.046, 19.759], [0.245, 2.569, 21.877], [5.539, 0.819, 23.84], [2.773, 2.57, 22.077], [8.351, 7.822, 23.894], [4.245, 2.568, 23.467], [9.353, 4.318, 19.977], [6.908, 0.821, 22.369], [3.098, 0.82, 23.89], [9.406, 0.756, 20.103], [1.723, 9.584, 18.158], [6.91, 4.321, 22.367], [6.545, 9.577, 18.264], [5.234, 6.054, 19.732], [0.05, 9.576, 19.739], [0.242, 9.568, 21.878], [3.793, 5.972, 18.193], [0.243, 6.07, 21.878], [8.352, 4.322, 23.893], [7.937, 7.865, 18.493], [6.906, 7.821, 22.37], [1.66, 4.318, 22.362], [1.447, 0.811, 20.167], [2.511, 4.319, 18.417], [7.949, 0.761, 18.587], [6.446, 2.418, 18.276], [4.242, 9.569, 23.468], [4.133, 0.715, 19.668], [4.016, 4.3, 19.943], [9.037, 6.188, 18.188], [7.984, 4.33, 14.561], [1.659, 0.82, 22.361], [9.496, 6.07, 23.465], [1.423, 7.839, 20.18], [5.54, 4.319, 23.838], [9.069, 2.413, 18.263], [4.243, 6.068, 23.468], [5.494, 2.569, 21.883], [5.18, 2.636, 19.782], [7.317, 2.207, 14.325], [2.582, 9.616, 14.536], [3.098, 7.82, 23.89], [4.115, 8.017, 19.617], [0.29, 0.821, 23.833], [6.656, 0.805, 20.263], [6.364, 6.234, 18.083], [2.09, 2.178, 14.974], [10.416, 2.589, 19.772], [2.77, 9.57, 22.078], [8.019, 9.571, 22.081], [5.538, 7.82, 23.843], [3.882, 2.688, 17.996], [4.931, 5.613, 16.226], [9.118, 5.975, 14.657], [2.475, 5.294, 10.735], [7.871, 4.308, 18.272], [9.166, 9.595, 18.22], [1.362, 4.318, 20.173], [6.841, 4.576, 12.839], [3.727, 7.91, 16.515], [9.374, 7.876, 20.025], [9.362, 0.622, 14.635], [8.23, 8.538, 13.575], [0.923, 0.564, 13.985], [3.892, 9.466, 15.652], [9.013, 7.768, 14.954], [2.344, 4.443, 13.522], [2.574, 4.608, 16.281], [3.909, 0.354, 16.787], [5.547, 2.215, 16.285], [6.76, 4.231, 16.18], [10.611, 10.323, 12.141], [7.14, -0.043, 13.606], [7.385, 2.802, 11.602]]}, "run_times": ["melt and quench of 2 cells with the learned potential PET-MAD, 64 runs (167 atoms): 3,238 to 5,527 s each on 4 vCPUs (AMD EPYC, Intel Xeon).", "r²SCAN relaxation, 128 runs (167 atoms): 131 to 953 s each on 16 vCPUs (AMD EPYC, Intel Xeon).", "HSE06 single point, 4 runs (167 atoms): 482 to 805 s each on 16 vCPUs (AMD EPYC, Intel Xeon)."]}